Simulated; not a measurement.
{"formula": "CdZn4Te4Se", "space_group": "Imm2", "property": "point defect", "of": {"defect": "Zn vacancy", "site": ["Zn", "4d", 0, 0.4032, 0.0313]}, "method": {"name": "r²SCAN+rVV10 supercell at one k-point, searched from several starting structures in PBEsol, corrected for its size, and set against HSE06's band edges", "program": "VASP 6.6.1, with our DFT code for the band edges and the permittivity, and pydefect 0.10.1 for the correction", "known_error": "This sort of defect wasn't checked systematically, but donors' levels deeper than 0.1 eV were 0.4 eV from measured ones on average, and anion vacancies' 0.6 eV, and localised holes were up to 0.8 eV too deep; formation energies were 0.5 eV off for Schottky and Frenkel pairs, nearly all in halides, and a like calculation of neutral oxygen vacancies was 0.8 eV off."}, "notes": ["At a charge of 0 or above, the vacancy's holes can bond the anions around it in many ways. So further starting structures brought those anions together, or moved one towards the empty site. The most promising new structures, if any, were also relaxed in r²SCAN+rVV10, and count where it finds them clearly lower. A still lower one isn't ruled out.", "The remaining notes are on the crystal's structure and ground state.", "The gap in r²SCAN+rVV10 is typically 20 to 30% too narrow, by our tests.", "With spin–orbit coupling a gap in r²SCAN+rVV10 is usually too narrow, so it needn't be nearer the real one than the gap without."], "caution": "Some of these results are doubtful; see the notes after them.", "structure": {"cell": {"a": 4.304, "b": 21.417, "c": 6.097}, "sites": [["Cd", "2a", 0, 0, 0], ["Zn", "4d", 0, 0.2029, 0.0334], ["Zn", "4d", 0, 0.4032, 0.0313], ["Te", "4d", 0, 0.1029, 0.2845], ["Te", "4d", 0, 0.3027, 0.2844], ["Se", "2b", 0, 0.5, 0.2459]], "relaxed_in": "r²SCAN+rVV10", "starting_structure": "a calculated one, made by putting other elements into a structure from the Materials Project or the Crystallography Open Database and relaxing it with the learned potential PET-OMat"}, "values": {"host_band_gap_eV": 2.03, "stable_charges": [0, -1, -2], "further_charges_may_be_stable": true, "transition_levels": [{"charges": "0/-1", "above_valence_band_eV": null, "below_conduction_band_eV": null}, {"charges": "-1/-2", "above_valence_band_eV": 0.69, "below_conduction_band_eV": 1.34, "kind": "hole localised at the defect"}], "formation_energy_with_fermi_level_at_valence_band_top_eV": {"0": null, "-1": 1.99, "-2": 2.68}, "formation_energy_with_fermi_level_in_mid_gap_eV": 0.65, "growth_for_these_energies": {"favours_the_defect": "most", "chemical_potentials_from_elements_at_0_K_eV": {"Zn": -1.07}, "in_equilibrium_with": ["the phases into which the crystal would decompose, in its place", "elemental Te", "solid ZnTe from the Materials Project"]}, "opposite_growth": {"chemical_potentials_from_elements_at_0_K_eV": {"Zn": -0.04}, "in_equilibrium_with": ["the phases into which the crystal would decompose, in its place", "elemental Cd", "solid CdTe from the Materials Project", "solid ZnTe from the Materials Project"], "adds_to_formation_energy_eV": 1.03}, "unpaired_electrons": {"-1": 1, "-2": 0}}, "ground_state": {"method": "r²SCAN+rVV10", "program": "our DFT code", "energy_above_hull_meV_per_atom": 13, "magnetic_order": "none"}, "notes_on_the_results": {"notes": ["Charges from +4 to −2 were calculated, in a supercell of 50 atoms whose images lie 10.5 Å apart. There, at one mean-value k-point, away from Γ, VASP relaxed 31 defect structures with PBEsol, and then, with r²SCAN+rVV10, the best at each charge that the defect held. A relaxation stops, often at its first step in the second functional, once it is predicted to gain under 4 meV more in the first or 8 meV in the second, and that gain is counted. One that runs out of steps may have up to 50 meV left. The size correction (after Kumagai and Oba) uses a static permittivity of 10.3. Of two sites it is on the one that is lowest at a charge of −2, by 0.02 eV in PBEsol. Its other charges were started only there, and on another site its levels may differ.", "Aligned by the mean electrostatic potential, HSE06's valence-band top lies 0.26 eV below r²SCAN+rVV10's, and its conduction-band bottom 0.22 eV above r²SCAN+rVV10's, whose gap is 1.55 eV with the supercell's settings. These values leave out spin–orbit coupling, which narrows the ground state's gap by 0.23 eV. Unless it is said below, a deep level stays put while those edges move, so its depth changes by that edge's shift.", "The level (0/−1) isn't given: a further hole may well be held like the one before it, but this method can't show how deeply. At the level (−1/−2) the hole is localised on a single Te (one with 1 Cd and 2 Zn neighbours). Its energy is taken from the orbital that it empties, in the distorted cell with that orbital filled, since r²SCAN would spread it out, and moves with the valence-band top from r²SCAN to HSE06. In our tests holes that spread this far over their neighbours came out 0.2 to 0.3 eV too deep in a cell of the usual size. It isn't known whether the defect can turn positive.", "At a charge of −2, its nearest Se (at first 2.45 Å away) moves about 0.15 Å inwards, and its 3 nearest Te (at first 2.64 Å away) move about 0.2 Å inwards. At a charge of −1 the defect has the localised hole. 42% of its orbital is on one Te, with 15% in all on two more Te nearby. The first Te's 2 bonds to Zn, of 2.59 Å, lengthen by 0.04 Å, and its bond to Cd, of 2.77 Å, lengthens by 0.04 Å. The Te moves 0.24 Å relative to those neighbours.", "These energies put the crystal 13 meV per atom above its competing phases of other formulas, which is within the functional's error, so it is taken as level with them, which narrows the chemical potentials' range or fixes them.", "The following capture's numbers are only for information, and aren't settled, since the carrier is loosely trapped, and in GaN such a one's emission came out 0.8 eV too low. At a charge of −1 the defect can capture an electron from the conduction-band bottom, which frees 1.34 eV. The atoms then move, by 3.9 amu^½ Å in mass-weighted distance, and give 0.23 eV to phonons, so the emission peaks at 1.11 eV. Of that relaxation, 0.08 eV is the correction for the cell's size, mostly for the ions' polarisation beyond it. The motion and its forces are only those within the cell. By the forces that set off that motion, the phonons' mean energy is 15 meV, and so the Huang–Rhys factor is 15. That makes the band 0.14 eV wide at half its height in the cold, and 0.26 eV at 300 K. The two states' parabolas cross 1.4 eV up, which is the classical barrier to capture without light. Any error in HSE06's gap passes into these energies.", "These further numbers aren't settled. A state at a charge of 0 isn't counted, since this method can't put a further, loosely held hole on the same footing as the trapped first one. If it is counted, then by r²SCAN+rVV10's own states, at +4, +3, +2, +1, 0, −1 and −2, without the trapped one, (0/−1) lies 0.32 eV above the valence-band top. A carrier in a wide orbital is counted from its band edge there, and moves with it from r²SCAN to HSE06. The energy of so spread a hole depends on the cell. At its one k-point, the perfect crystal's highest filled level lies 0.27 eV below the valence-band top.", "These numbers aren't settled, and are only for information. With the Fermi level at the valence-band top, the formation energy came out at 1.95 eV or less at a charge of 0. A bound isn't a run's energy, but that of the next charge with a weakly bound carrier added.", "With the Fermi level at the valence-band top, the formation energy is 2.52 eV at a charge of +3 and 3.15 eV at +1. By these runs those charges are never stable, and in a larger cell the defect may not keep them.", "With the Fermi level less than 0.69 eV below the conduction-band bottom its energy is below zero, so it would form until it had pushed the Fermi level back."]}, "run_times": {"this_property": ["Our DFT code, r²SCAN single point, 2 runs (10 atoms): 8 s (36 k-points) and 19 s (200 k-points) on 4 vCPUs (AMD EPYC 9R45).", "Our DFT code, r²SCAN single point with band energies, 2 runs (10 atoms, 36 k-points): 14 s (bands at 4 k-points) and 42 s (bands at 60 k-points) on 4 vCPUs (Intel Xeon).", "Our DFT code, HSE06 single point (10 atoms, 48 k-points): 87 s on 16 vCPUs (AMD EPYC).", "Our DFT code, r²SCAN single point with band energies (10 atoms, 100 k-points, bands at 4 k-points): 13 s on 4 vCPUs (AMD EPYC).", "Our DFT code, r²SCAN DFPT Γ-point phonons, permittivity and Born charges with their ground state (10 atoms, 64 k-points, 432-point k-mesh for the density and further k-points of its own for the field's response): 2.0 min on 16 vCPUs (AMD EPYC).", "pydefect, finite-size charge corrections, 35 runs: 2 to 4 s each on 4 vCPUs, summing to 92 s.", "Its runs, timed or not, include those on the perfect crystal, and any on an element, but not those behind its hull of competing phases."]}}